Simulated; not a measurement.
{"formula": "GaSnF5", "space_group": "C2/c", "property": "relaxed structure and formation energy", "method": {"name": "r²SCAN", "program": "dft", "known_error": "On oxides and halides in our tests, it missed measured formation enthalpies by 0.07 eV per atom and volumes by 1% on average. Its competing phases and elements may have used one too. Put on one zero, their energies agreed within 0.13 meV per atom in nine of ten, but about one magnetic run in fifty ended in another state."}, "notes": ["The values with spin–orbit coupling rest on a further run, with no atom moved. All the others leave it out.", "The hull is built from a list of measured and predicted phases of these elements, in the same method. Most of those were relaxed by a learned potential and then loosely by DFT, which in a few left the potential's cell as it was.", "A label such as F1 counts that element's sites, in the structure's order.", "The formation energy is relative to α-Ga, grey Sn and F₂ molecules.", "The gap of a halide in r²SCAN is typically 25 to 35% too narrow, by our tests."], "caution": "Some of these results are doubtful; see the notes after them.", "values": {"formation_energy_eV_per_atom": -2.669, "energy_above_hull_meV_per_atom": 20, "cohesive_energy_eV_per_atom": 4.17, "band_gap_eV": 4.24, "gap_is_direct": true, "least_direct_gap_eV": 4.24, "density_g_per_cm3": 4.81, "volume_Å3_per_atom": 13.99, "magnetic_order": "none", "formation_energy_with_spin_orbit_eV_per_atom": -2.664, "band_gap_with_spin_orbit_eV": 4.21, "least_direct_gap_with_spin_orbit_eV": 4.21, "dimensions_of_bonding": 3, "is_polar": false, "nearest_neighbours_Å": {"Ga–F": 1.86, "Sn–F": 2.14}, "neighbours": {"Ga": "6 F (2 at 1.86, 2 at 1.92 and 2 at 1.93 Å) [GaF₆ octahedron]", "Sn": "4 F (2 at 2.14 and 2 at 2.35 Å) [SnF₄, all to one side, with angles of 78, 79, 95 and 172°]", "F1": "2 Ga at 1.93 Å (141° apart)", "F2": "1 Ga at 1.92 Å and 1 Sn at 2.14 Å (Ga–F–Sn 142°)", "F3": "1 Ga at 1.86 Å and 1 Sn at 2.35 Å (Ga–F–Sn 132°)"}, "shortest_distances_of_other_pairs_Å": {"Ga–Ga": 3.64, "Sn–Sn": 3.7, "Ga–Sn": 3.84}, "lowest_mixture_of_other_formulas": [{"formula": "GaF3", "space_group": "R-3c", "share_of_atoms": 0.571, "formation_energy_eV_per_atom": -2.903, "structure_is_from": "the Materials Project"}, {"formula": "SnF2", "space_group": "Pbcn", "share_of_atoms": 0.429, "formation_energy_eV_per_atom": -2.406, "structure_is_from": "our own calculations"}], "energy_above_that_mixture_meV_per_atom": 20}, "structure": {"cell": {"a": 7.309, "b": 7.459, "c": 7.27, "beta": 98.74}, "sites": [["Ga", "4a", 0, 0, 0], ["Sn", "4e", 0, 0.547, 0.25], ["F", "4e", 0, 0.0852, 0.25], ["F", "8f", 0.082, 0.2308, 0.5953], ["F", "8f", 0.2461, 0.0678, 0.0111]], "relaxed_in": "r²SCAN", "before_relaxation": {"source": "a calculated one from the Alexandria database", "space_group": "C2/c", "cell": {"a": 9.194, "b": 6.904, "c": 7.783, "beta": 114.53}, "sites": [["Ga", "4a", 0, 0, 0], ["Sn", "4e", 0, 0.4818, 0.25], ["F", "4e", 0, 0.0605, 0.25], ["F", "8f", 0.0128, 0.2778, 0.5517], ["F", "8f", 0.2228, 0.0178, 0.1061]]}}, "notes_on_the_results": {"notes": ["DFT reaches this structure both by itself and after a learned potential has taken the relaxation's first steps. No distortion of lower symmetry was looked for, except any that an order of spins or orbitals brings, so the crystal may be unstable against one.", "The crystal's relaxation moved far from the starting structure.", "Through its 6 F, Ga shares corners with 2 Ga (Ga–F–Ga 141°) and 4 Sn. Through its 4 F, Sn shares corners with 4 Ga.", "The SnF₂ in the mixture lies 4 meV per atom below a measured form, which is in space group C2/c (COD 1523455).", "No moments survive from a start with parallel spins.", "The band gap is direct, at Γ. The valence bands are as high at the zone-boundary point k = (0.5, 0.5, 0), to within 0.01 eV. Here k is in the reciprocal axes of the conventional cell."]}, "run_times": {"relaxation_and_ground_state": ["The learned potential PET-MAD, first guess at the structure, which DFT may not use (14 atoms): 18 s on 4 vCPUs (AMD EPYC).", "r²SCAN single point, 4 runs (14 atoms): from 9 s (36 k-points) to 17 s (60 k-points, spin-polarised) on 4 vCPUs (AMD EPYC), summing to 56 s.", "r²SCAN relaxation (14 atoms, 60 k-points, 6 steps): 8 s on 16 vCPUs (AMD EPYC).", "r²SCAN relaxation, 2 runs (14 atoms): 13 s (36 k-points, 2 steps) and 21 s (32 k-points, 10 steps) on 4 vCPUs (AMD EPYC).", "r²SCAN single point with band energies (14 atoms, 50 k-points, bands at 106 k-points): 8 s on 16 vCPUs (AMD EPYC).", "r²SCAN single point with band energies (14 atoms, 50 k-points, bands at 21 k-points): 11 s on 4 vCPUs (AMD EPYC).", "r²SCAN+SOC single point with band energies (14 atoms, 36 k-points, bands at 11 k-points): 8 s on 16 vCPUs (AMD EPYC).", "Together these used 14 vCPU-minutes."]}}